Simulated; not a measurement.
{"material": "amorphous Si₉₃B₇ oxynitride with 79% N", "family": "silicate glasses and oxynitrides", "design": {"base": "Si", "second": "B", "second_percent": 7, "third": null, "third_percent": 0, "fourth": null, "fourth_percent": 0, "nitrogen": 79}, "nominal_atomic_percent": {"B": 2.91, "N": 46.2, "O": 12.28, "Si": 38.61}, "method": "One cell of this glass, which learned potentials quenched from the melt and DFT then relaxed. One cell's values scatter about the glass's. Springs kept the hot anions from pairing. So fast a quench leaves more disorder than a real glass has, and the composition may really crystallise or unmix. VASP then calculated the cells in r²SCAN+rVV10 at one k-point, without spin. A cell counts as relaxed if no force is over 0.15 eV/Å. A learned potential proposes how the ions follow a strain or a field, and directions in which it slides are pinned. That can leave one cell's modulus a fifth too high. The moduli are Voigt's averages, an upper bound. Neighbours are counted within 1.32 times the cation's usual distance to its three nearest anions, and their means are over the cations. The mean bond length averages each kind of bond's median. The formation energy is from the elements' crystals and molecules, whose runs had their own cutoff and k-meshes, with no correction. The electrons' responses are plain r²SCAN's. The spectrum is of independent electrons on a finer mesh, with the empty bands raised by HSE06's shift. Tauc's line is fitted where α is 30,000 to 200,000 per cm, and no gap is given where it ends well below the cells' lowest transitions. The index is at 633 nm, from ε∞ in a finite field, with that spectrum's dispersion.", "check_against_measurements": {"summary": "Against measurements on dense films and bulk glasses of oxides and oxynitrides, this method's mean error, and its root-mean-square error in a change, were: density 1% low and 5% (45 cases); Young's modulus 18% low and 21% (29 cases); index 1% high and 3% (34 cases); dielectric constant κ 3% low and 37% (76 cases); Tauc gap 13% low and 23% (31 cases, and 1 with no value). Over amorphous materials of all sorts, they were 1% high and 2% for 50 bond lengths, and 1% high and 13% for 53 coordination numbers. No formation energy or thermal conductivity was compared.", "properties": {"density": {"bar": "met", "least_change_taken_as_resolved": "12%"}, "Young's modulus": {"bar": "missed, with an error in a change of 21% (23% among films), against a bar of 11% and 64% for predicting no change", "least_change_taken_as_resolved": "26%"}, "refractive index": {"bar": "missed, with an error in a change of 4.1% among films, against a bar of 3.5% and 19% for predicting no change", "least_change_taken_as_resolved": "7%"}, "dielectric constant κ": {"bar": "missed, with an error in a change of 37% (45% among films), against a bar of 15% and 90% for predicting no change", "least_change_taken_as_resolved": "57%"}, "Tauc gap": {"bar": "missed, with an error in a change of 23%, against a bar of 9% and 39% for predicting no change", "least_change_taken_as_resolved": "26%"}, "mean bond length": {"bar": "missed, with an error in a change of 2.7% among films, against a bar of 2% and 22% for predicting no change", "least_change_taken_as_resolved": "4%"}, "mean coordination number": {"bar": "missed, with an error in a change of 13% (15% among films), against a bar of 10% and 69% for predicting no change", "least_change_taken_as_resolved": "17%"}}}, "atoms_in_the_cell": {"B": 3, "N": 45, "O": 13, "Si": 38}, "density_g_per_cm3": 2.943, "youngs_modulus_gpa": 204.396, "mean_coordination": 3.902, "mean_bond_length_angstrom": 1.702, "formation_energy_ev_per_atom": -1.381, "bulk_modulus_gpa": 144.698, "shear_modulus_gpa": 80.816, "failures": [], "structure_from_the_learned_potential": {"cubic_cell_side_angstrom": 10.311, "positions_angstrom": {"B": [[7.068, 5.419, 9.184], [4.808, 8.972, 1.268], [0.506, 3.507, 5.949]], "N": [[2.014, 6.557, 1.164], [7.725, 0.862, 5.538], [9.137, 6.979, 7.232], [1.894, 3.762, 5.969], [6.811, 8.592, 9.494], [5.764, 7.751, 1.454], [7.494, 3.646, 5.472], [2.571, 1.386, 0.207], [8.626, 0.547, 9.572], [8.282, 9.599, 1.504], [9.177, 9.392, 7.437], [3.132, 6.458, 8.761], [1.864, 1.7, 3.104], [3.672, 6.04, 5.402], [9.103, 5.732, 4.729], [3.831, 2.944, 4.726], [5.234, 7.889, 4.153], [7.179, 6.018, 3.23], [10.2, 1.344, 1.317], [9.303, 3.282, 9.856], [8.869, 2.133, 7.422], [4.285, 2.535, 1.941], [3.27, 1.697, 7.622], [5.382, 0.03, 1.008], [10.18, 2.486, 5.166], [7.427, 4.501, 8.125], [4.961, 0.002, 5.712], [9.395, 8.005, 9.903], [3.489, 8.788, 1.435], [9.864, 5.966, 1.945], [4.061, 9.28, 8.204], [1.35, 8.067, 8.7], [2.089, 0.762, 5.595], [0.336, 5.628, 9.629], [6.726, 10.191, 3.437], [4.692, 4.229, 7.751], [4.698, 5.313, 2.702], [5.896, 2.351, 6.975], [0.72, 8.944, 1.817], [2.875, 8.403, 6.272], [7.781, 5.946, 0.031], [1.253, 3.769, 1.225], [9.749, 0.192, 3.78], [5.794, 6.113, 9.216], [6.271, 7.94, 6.832]], "O": [[7.489, 1.825, 1.355], [0.758, 0.78, 8.361], [2.184, 7.708, 3.655], [4.014, 4.467, 0.067], [1.938, 4.939, 3.531], [6.5, 0.092, 7.847], [4.086, 0.311, 3.418], [10.001, 4.387, 6.851], [1.085, 6.51, 5.794], [5.037, 2.081, 9.643], [8.232, 8.529, 5.008], [6.206, 5.601, 5.739], [1.496, 3.243, 8.881]], "Si": [[2.914, 8.007, 7.984], [4.302, 1.35, 0.597], [1.283, 5.288, 2.063], [1.745, 6.689, 9.768], [4.706, 2.553, 8.142], [8.265, 9.277, 10.135], [0.563, 3.982, 9.993], [5.582, 6.75, 2.815], [5.779, 8.993, 8.17], [6.278, 4.016, 6.844], [10.009, 8.113, 8.307], [8.843, 6.317, 3.176], [6.897, 0.315, 1.8], [8.191, 10.057, 4.366], [6.479, 7.169, 0.048], [1.43, 2.019, 1.486], [9.918, 10.064, 2.064], [4.391, 4.191, 1.601], [9.429, 0.65, 8.106], [5.209, 7.01, 5.649], [3.582, 1.854, 3.389], [2.001, 1.671, 8.903], [9.396, 6.422, 0.251], [8.547, 2.317, 5.741], [0.8, 1.145, 4.389], [2.113, 8.128, 2.027], [8.851, 1.809, 0.405], [2.411, 7.221, 5.147], [2.779, 2.289, 6.009], [7.464, 5.131, 4.715], [8.067, 8.229, 6.62], [3.427, 10.045, 6.512], [5.233, 9.684, 4.118], [4.353, 5.324, 8.995], [8.818, 3.567, 8.242], [2.983, 4.531, 4.791], [6.273, 0.83, 6.437], [9.954, 5.967, 6.185]]}}, "structure_relaxed_by_dft": {"cubic_cell_side_angstrom": 10.303, "positions_angstrom": {"B": [[7.059, 5.402, 9.182], [4.788, 8.975, 1.256], [0.506, 3.509, 5.946]], "N": [[2.035, 6.552, 1.168], [7.725, 0.857, 5.529], [9.127, 6.981, 7.222], [1.89, 3.757, 5.974], [6.808, 8.571, 9.479], [5.746, 7.737, 1.448], [7.483, 3.635, 5.459], [2.575, 1.389, 0.202], [8.612, 0.556, 9.571], [8.28, 9.597, 1.509], [9.164, 9.389, 7.436], [3.12, 6.458, 8.75], [1.877, 1.703, 3.101], [3.663, 6.053, 5.412], [9.078, 5.725, 4.733], [3.838, 2.954, 4.729], [5.235, 7.878, 4.154], [7.166, 6.018, 3.222], [10.2, 1.335, 1.32], [9.299, 3.278, 9.844], [8.873, 2.133, 7.407], [4.281, 2.536, 1.936], [3.272, 1.683, 7.619], [5.401, 0.037, 0.993], [10.177, 2.498, 5.15], [7.425, 4.499, 8.114], [4.964, 10.283, 5.704], [9.376, 7.997, 9.898], [3.466, 8.879, 1.435], [9.865, 5.932, 1.931], [4.06, 9.265, 8.184], [1.338, 8.062, 8.706], [2.094, 0.771, 5.594], [0.339, 5.623, 9.609], [6.724, 10.18, 3.431], [4.691, 4.22, 7.75], [4.678, 5.304, 2.719], [5.884, 2.344, 6.956], [0.688, 8.88, 1.824], [2.811, 8.419, 6.281], [7.778, 5.93, 0.038], [1.264, 3.765, 1.218], [9.751, 0.189, 3.78], [5.785, 6.096, 9.221], [6.254, 7.911, 6.828]], "O": [[7.497, 1.844, 1.383], [0.753, 0.776, 8.354], [2.218, 7.727, 3.655], [3.991, 4.478, 0.066], [1.922, 4.94, 3.542], [6.501, 0.077, 7.823], [4.098, 0.325, 3.422], [9.98, 4.391, 6.857], [1.076, 6.491, 5.777], [5.046, 2.084, 9.637], [8.21, 8.524, 5.011], [6.18, 5.57, 5.726], [1.499, 3.231, 8.868]], "Si": [[2.893, 8.013, 7.986], [4.302, 1.341, 0.599], [1.287, 5.287, 2.059], [1.741, 6.686, 9.77], [4.708, 2.546, 8.135], [8.25, 9.276, 10.132], [0.567, 3.977, 9.978], [5.572, 6.741, 2.809], [5.773, 8.974, 8.164], [6.273, 4.009, 6.837], [9.994, 8.109, 8.305], [8.839, 6.276, 3.163], [6.898, 0.326, 1.801], [8.19, 10.046, 4.356], [6.475, 7.155, 0.052], [1.438, 2.015, 1.482], [9.922, 10.037, 2.064], [4.373, 4.194, 1.598], [9.411, 0.656, 8.102], [5.201, 6.994, 5.645], [3.594, 1.864, 3.392], [2.003, 1.658, 8.892], [9.393, 6.412, 0.25], [8.545, 2.311, 5.725], [0.807, 1.149, 4.379], [2.132, 8.146, 2.022], [8.849, 1.813, 0.414], [2.396, 7.233, 5.15], [2.786, 2.298, 6.011], [7.438, 5.117, 4.702], [8.048, 8.223, 6.624], [3.423, 10.041, 6.495], [5.233, 9.665, 4.107], [4.341, 5.325, 8.983], [8.823, 3.57, 8.222], [2.983, 4.539, 4.796], [6.27, 0.827, 6.419], [9.933, 5.967, 6.176]]}}, "run_times": ["melt and quench on the learned potential PET-MAD-S 1.6 (with VASP's single points, to correct its pressure), 6 runs (99 to 101 atoms): 4,645 to 6,589 s each on 4 vCPUs (AMD EPYC, Intel Xeon).", "r²SCAN+rVV10 relaxation in VASP, 6 runs (99 to 101 atoms): 243 to 451 s each on 16 vCPUs (AMD EPYC, Intel Xeon).", "r²SCAN response to a field in VASP, 4 runs (99 to 101 atoms): 443 to 979 s each on 16 vCPUs (AMD EPYC, Intel Xeon).", "r²SCAN+rVV10 force constants in VASP, 4 runs (99 to 101 atoms): 462 to 983 s each on 16 vCPUs (AMD EPYC, Intel Xeon).", "r²SCAN+rVV10 elastic constants in VASP, 6 runs (99 to 101 atoms): 533 to 922 s each on 16 vCPUs (AMD EPYC, Intel Xeon).", "HSE06 levels in VASP, 4 runs (99 to 101 atoms): 79 to 141 s each on 16 vCPUs (AMD EPYC, Intel Xeon).", "r²SCAN optical spectrum in VASP, 4 runs (99 to 101 atoms): 405 to 580 s each on 16 vCPUs (AMD EPYC, Intel Xeon)."]}